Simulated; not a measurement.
{"formula": "CuNbO3", "space_group": "P2_1/c", "property": "point defect", "of": {"defect": "Ho on Cu's site"}, "method": {"name": "HSE06 supercell at one k-point, with the atoms held where r²SCAN left them after a search in PBEsol, and corrected for its size, with the 4f electrons of Ho held in the core, as many as Ho³⁺ has", "program": "VASP 6.6.1, with our DFT code for the band gap and the permittivities, and pydefect 0.10.1 for the correction", "known_error": "This sort of defect wasn't checked systematically, but donors' levels deeper than 0.1 eV were 0.3 eV from measured ones on average, and anion vacancies' 0.5 eV; any level at which the 4f shell of Ho gains or loses an electron is missing, and so is any charge that needs one."}, "notes": ["Charges from +2 to 0 were calculated, in a supercell of 80 atoms whose images lie 10.2 Å apart. There, at one mean-value k-point, away from Γ, VASP relaxed twelve defect structures with PBEsol, and then, with r²SCAN, the best at each charge that the defect held. A relaxation stops, often at its first step in the second functional, once it is predicted to gain under 4 meV more in the first or 8 meV in the second, and that gain is counted. One that runs out of steps may have up to 50 meV left. The size correction (after Kumagai and Oba) uses a static permittivity of 35 to 54 by axis. Of two sites it is on the one that is lowest at a charge of +2, by 0.01 eV in PBEsol. Its other charges were started only there, and on another site its levels may differ.", "Only the nearest neighbours are listed, so longer bonds may be left out.", "A shallow level's depth isn't the hybrid's own, since the model takes its mass and permittivity from the study in r²SCAN.", "The remaining notes are on the crystal's structure and ground state.", "A real form can lie above another if it is made at high pressure or temperature. DFT can also misrank two forms, as r²SCAN puts rutile above anatase, and hcp Co above bcc.", "r²SCAN binds monovalent Cu in oxides too weakly against divalent Cu and the metal, by about 0.1 eV for each Cu atom in our test against measurement. So it makes Cu₂O unstable against CuO and Cu, though the real one is stable.", "r²SCAN puts Cu's and Ag's filled d levels too high, so such a compound's gap is typically 0.8 to 1.5 eV too narrow, and can close."], "caution": "Some of these results are doubtful; see the notes after them.", "structure": {"cell": {"a": 5.65, "b": 5.115, "c": 7.685, "beta": 95.35}, "sites": [["Cu", "4e", 0.2403, 0.2303, 0.0025], ["Nb", "4e", 0.2584, 0.732, 0.2815], ["O", "4e", 0.0527, 0.0646, 0.8079], ["O", "4e", 0.247, 0.6215, 0.0056], ["O", "4e", 0.437, 0.0549, 0.1917]], "relaxed_in": "r²SCAN", "starting_structure": "a measured one from the Crystallography Open Database"}, "values": {"host_band_gap_eV": 1.82, "stable_charges": [2, 1, 0], "further_charges_may_be_stable": true, "transition_levels": [{"charges": "+2/+1", "above_valence_band_eV": 1.78, "below_conduction_band_eV": 0.04, "kind": "shallow donor"}, {"charges": "+1/0", "above_valence_band_eV": 1.82, "below_conduction_band_eV": 0.0, "kind": "shallow donor"}]}, "ground_state": {"method": "r²SCAN", "program": "our DFT code", "energy_above_hull_meV_per_atom": 73, "magnetic_order": "none"}, "notes_on_the_results": {"notes": ["VASP then ran HSE06 on two of the defect's structures and on the perfect cell, with the atoms held. Those are the states that were stable in r²SCAN or might become so, and the hybrid hasn't tested any other charge. The valence-band top is the perfect cell's highest level, moved by r²SCAN's step from its k-point to the true top, and the gap of 1.8 eV is HSE06's by our DFT code.", "As the Fermi level rises through the gap, the defect's charge goes from +2 to +1, then 0. (+2/+1) is shallow: no deeper state of its electron was found, and a hydrogen-like model with a calculated band mass of 1.3 free-electron masses binds it by roughly 0.035 eV. (+1/0) is shallow: no deeper state of its electron was found, and a hydrogen-like model with a calculated band mass of 1.3 free-electron masses binds it by under 0.01 eV. No negative state was found to be stable in the gap.", "Counting from the valence-band top, the study from r²SCAN's energies, in the same gap, has (+2/+1) shallow, about 0.035 eV from the conduction-band bottom by a hydrogen-like model; (+1/0) shallow, under 0.01 eV from the conduction-band bottom by a hydrogen-like model.", "At a charge of +2, it has 5 O at 2.14 to 2.56 Å, where Cu had 3 O at 1.94 to 2.00 Å.", "In HSE06 some of the charge is in a band at a charge of +1, so that state is left out.", "The 4f electrons of Ho are held in the core, so any band edge, level or trapping that they would bring is left out. No run was made at a negative charge, since the search stops where PBEsol shows no level of the defect's own for more electrons, so such a state isn't ruled out.", "These further numbers aren't settled. A state at a charge of +1 isn't counted, since some of the charge is in a band. If it is counted, then by HSE06's own states, at +2 and +1, (+2/+1) lies 0.15 eV below the conduction-band bottom. The energy of so spread an electron depends on the cell. At its one k-point, the perfect crystal's lowest empty level lies 0.09 eV above the conduction-band bottom, and the electron gains up to 0.15 eV by exchange with itself.", "The remaining notes are on the crystal's structure and ground state.", "The crystal's relaxation began in space group Pc with 20 atoms in the primitive cell, and ended within 0.03 Å of the higher symmetry of space group P2_1/c.", "Another structure of this formula, a measured one (COD 1530352) in space group C2/m, lies 41 meV per atom below the crystal."]}, "run_times": {"this_property": ["Our DFT code, r²SCAN single point (20 atoms, 48 k-points): 16 s on 4 vCPUs (Intel Xeon).", "Our DFT code, r²SCAN single point (20 atoms, 168 k-points): 8 s on 16 vCPUs (AMD EPYC).", "Our DFT code, HSE06 single point with band energies (20 atoms, 72 k-points, bands at 4 k-points): 2.9 min on 16 vCPUs (Intel Xeon).", "Our DFT code, r²SCAN single point with band energies (20 atoms, 80 k-points, bands at 4 k-points): 19 s on 4 vCPUs (Intel Xeon).", "Our DFT code, r²SCAN DFPT Γ-point phonons, permittivity and Born charges with their ground state (20 atoms, 96 k-points, further k-points of its own for the field's response): 1.9 min on 16 vCPUs (AMD EPYC).", "pydefect, finite-size charge corrections, 15 runs: 2 to 4 s each on 4 vCPUs (AMD EPYC), summing to 45 s.", "Its runs, timed or not, include those on the perfect crystal, and the semilocal search for the defect's structures."]}}